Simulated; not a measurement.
{"title": "HCl splitting its H–Cl bond, from starts over AlF and O, on fluorinated α-Al₂O₃(1-102), with 8.2 terminal F and 8.2 bridging F per nm², at site 2", "sort": "a cation's further halogenation", "process": "chemical etching, by neutral molecules or atoms in a vacuum, with no ions, light or solvent", "equation": "*AlF + *O + HCl(g) → *AlF–Cl + *O–H", "notation": "A star marks an atom that is bound to the rest of the solid, a dot a dangling bond, and (g) one molecule or atom in the gas. A cation is written with every halogen that touches it, shared ones included, and without its other anions, so that isn't its valence.", "surface": "fluorinated α-Al₂O₃(1-102), with 8.2 terminal F and 8.2 bridging F per nm².", "molecules": ["HCl, hydrogen chloride"], "series": [{"series": "A molecule parts over two of the surface's atoms (the proton's relay: none; the surface: fluorinated α-Al₂O₃(1-102), with 8.2 terminal F and 8.2 bridging F per nm²; the site: 2; the cation's halogens: F; the atoms to which its halves are drawn: Al and O)", "what_changes": "the etchant", "here": "HCl"}, {"series": "A molecule parts over two of the surface's atoms (the etchant: HCl; the proton's relay: none; the cation's halogens: F; the atoms to which its halves are drawn: a cation and O)", "what_changes": "the surface and its site", "here": "fluorinated α-Al₂O₃(1-102), with 8.2 terminal F and 8.2 bridging F per nm²; site 2, Al and O"}], "method": {"slab": "The slab was cut from the bulk crystal, with 3 layers of five planes, of which the lowest is held. Some of the top layer's O were each exchanged for two F, at places that were sought with the learned potential PET-MAD and ranked in r²SCAN+rVV10. Its back has the same ending, which is held too. For this record DFT relaxed all but the 60 held atoms of the slab's 170 (Al₆₀O₇₀F₄₀), in a periodic cell of 10.80 by 11.29 Å at 87° (1.22 nm²) that is 30 Å high. The cell's sides and the held atoms' places were set beforehand, with our DFT code, another plane-wave PAW code.", "dft": "Plane-wave PAW DFT in VASP 6.6.1, with a cutoff of 500 eV, the Γ point alone, Gaussian smearing of 0.01 eV and a dipole correction. Each gas is one molecule in a box, at the same cutoff. The PAW datasets are VASP's Al, Cl_h, F_GW_new, H_GW and O_GW_new, whose projectors are applied in real space on slabs. Structures were converged on r²SCAN+rVV10's own forces, to 0.03 eV/Å unless a doubt says otherwise, by our optimiser, in which a learned potential only chooses the next point. Each energy is then a single point from a fresh start, with its total moment held at a whole number. Where a closed shell on a slab had orbitals that polarise easily, or a narrow gap, a start with opposed moments was tried too, and a triplet if that won, if the gap was narrow or, in r²SCAN+rVV10, if one atom had filled and empty levels close together. A molecule with a small gap was tried at other total moments. Other methods began from r²SCAN+rVV10's moments, and on a slab kept an open shell's total. The lowest state is given, and that search can miss a lower one. The values in HSE06-D3(BJ), rev-vdW-DF2 and RPBE are such single points on r²SCAN+rVV10's structures, and not those methods' own minima or saddles. RPBE has no dispersion term, so can put a state that dispersion binds, as it does a large adsorbed molecule, far too high. Short launches in RPBE start each run, seed its spins, and print the charges of r²SCAN+rVV10's orbitals, which they then hold still. Their energies and forces, of which VASP can warn, aren't used. HSE06's exact exchange is on VASP's coarser grid (PRECFOCK = Fast), which by an estimate puts about 1% of such cases off by 0.02 to 0.05 eV, or over 10% of a small value.", "search": "Paths were searched with the potential PET-MAD (PET-MAD-S 1.6, learned from r²SCAN without spin), with D3(BJ) added. From 5 choices of reacting atoms it relaxed 144 poses with the bonds half made, tried to climb from 23 of them to saddles, and drove the bonds from 26 other starts, and found 3 paths, repeats included. 2 of the lowest paths were then tried in DFT. The record gives one that runs downhill from the gas if there is one, and otherwise the lowest, preferring those without side reactions. Each saddle has a negative curvature in DFT, and was followed down on both sides. A lower path, or another reaction altogether, may exist. Any barrier between the gas and the path's start wasn't searched for in DFT. Beside those counts, a second search from 40 new starts, with another learned potential, offered DFT no further path.", "zero_point_terms": "They are harmonic, from the vibrations of 12 atoms at and around the reacting bonds, with all the others held. DFT's are from central differences of 0.03 Å, which soften the turning of an X–H, so that a free H₂'s or HF's reads up to about 200i cm⁻¹. "}, "known_errors": ["This sort of step hasn't been checked against measurements. Where 17 saddles from the same search were set against experiments, mostly for small molecules on silicon and metals, r²SCAN+rVV10's energy from the gas was off by 0.38 eV on average (70% of their mean size), and too low in 16. These checks, and any counts of repeated searches, are from calculations in our DFT code, another code. The quickest 26 of 28 steps that were searched afresh in both codes had the same sort of outcome, though in one a search found only a part of the path. Their r²SCAN+rVV10 barriers and other energies differed by a mean 0.018 eV (under 2%), and by at most 0.05 eV but for two reaction energies (0.13 and 0.28 eV), whose searches probably found different products. The other 2 weren't compared.", "In a random 44 steps with a whole barrier, a harder search from another seed moved that by a mean 0.04 eV (3%), and lowered no highest saddle by over 0.05 eV, but in two it found only a barrier 0.3 or 0.5 eV (5 or 48%) higher. Of eight with a partial or stray path, it lowered one by 1.05 eV (75% of those barriers' mean). Of 11 with no barrier, it gave a saddle in one. ", "Energies are electronic ones, extrapolated to no smearing, with no zero-point, thermal or entropy terms and no spin–orbit coupling. They hold for this slab and coverage, and the slab's size wasn't varied for this case."], "doubts": ["Some of these results are doubtful; see the notes after them."], "reacting_bonds": {"mechanism_searched": "The molecule's Cl goes to Al. Its H is drawn towards O, but may end elsewhere.", "site_and_mechanism": "over two bonded atoms", "bonds_to_form": ["Al121–Cl171"], "bonds_to_break": ["Cl171–H172"], "pairs_that_the_search_drew_together": ["O114–H172"], "bonds_free_to_break_or_stay": ["Al121–O114"]}, "outcome": "No stable product was found. The atoms had to be dragged into the product's bonding, and fell out of it when they were let go. Any saddle among the states only leads to an intermediate on the way.", "values": [{"quantity": "barrier", "definition": "The step has no stable product, and so no barrier.", "eV": null}, {"quantity": "adsorption energy", "definition": "The energy of the path's start less that of the reactants apart. It's negative where the gas binds, before it reacts. Only places near the reacting sites were searched.", "eV": {"r²SCAN+rVV10": -0.37, "HSE06-D3(BJ)": -0.34, "rev-vdW-DF2": -0.28, "RPBE": 0.07}, "agreement": "The slab's 3 methods with dispersion agree on the sign, and span 0.09 eV, or 24% of r²SCAN+rVV10's value. RPBE, without dispersion, has the opposite sign to r²SCAN+rVV10.", "zero_point_term_to_add_eV": {"r²SCAN+rVV10": 0.07}}], "notes": ["No rate is given, since the barrier or the vibrations that were calculated don't support one."], "states": {"about": "All of these are r²SCAN+rVV10's, unless a key names another method. An atom's number is its place in the cell, and a bonded neighbour is any atom within about 1.3 times the sum of the covalent radii, which at a saddle can be a mere contact. Energies count from the surface before the step, with any arriving gas far away. An imaginary wavenumber is from DFT's curvature along a direction that the optimiser's model gave, so its size is roughly a lower limit. Stiff vibrations are the harmonic ones above 1300 cm⁻¹, of the atoms around the reacting bonds alone. A slab's gap and edges are those of the whole thin slab at its k-points, surface states and underside included, so they aren't the material's own. Where a molecule has no bound empty level, its LUMO is a state of its box. The dipole is the whole cell's, and is positive where its positive end is on top. Bader's charges are from VASP's smooth valence density, in basins that critic2 found, and in tests lay up to 0.23 e from those of our DFT code (about 6% of Si's, and 10% of H's). ", "in_order": [{"state": "the surface before the step", "is": "a minimum", "lengths_Å": {"Al121–O114": 1.85}, "bonded_neighbours_Å": {"O114": "Al121 1.85, Al94 1.85, Al124 1.94, Al144 2.15", "Al121": "O101 1.83, O114 1.85, O135 1.88, O120 1.94, O131 2.00, F155 1.93"}, "bader_charges_e": {"O114": -1.67, "Al121": 2.52}, "gap_eV": {"r²SCAN+rVV10": 6.23, "HSE06-D3(BJ)": 7.52}, "band_edges_from_the_vacuum_eV": {"r²SCAN+rVV10": {"highest_filled": -11.29, "lowest_empty": -5.05}, "HSE06-D3(BJ)": {"highest_filled": -12.47, "lowest_empty": -4.95}}, "dipole_e_Å": -0.01}, {"state": "the arriving gas", "is": "a molecule of HCl", "lengths_Å": {"Cl171–H172": 1.28}, "stiff_vibrations_per_cm": [2979], "bonded_neighbours_Å": {"Cl171": "H172 1.28", "H172": "Cl171 1.28"}, "bader_charges_e": {"Cl171": -0.3, "H172": 0.3}, "homo_lumo_gap_eV": {"r²SCAN+rVV10": 7.79, "HSE06-D3(BJ)": 8.3}}, {"state": "the path's start", "is": "a minimum", "energy_eV": -0.37, "lengths_Å": {"Al121–Cl171": 4.76, "Cl171–H172": 1.3, "O114–H172": 3.52, "Al121–O114": 1.76}, "stiff_vibrations_per_cm": [2749], "bonded_neighbours_Å": {"O114": "Al121 1.76, Al94 1.78, Al124 1.83", "Al121": "O114 1.76, O101 1.90, O135 1.92, O120 1.93, O131 2.07, F155 1.88", "Cl171": "H172 1.30, Al144 2.52", "H172": "Cl171 1.30"}, "bader_charges_e": {"O114": -1.64, "Al121": 2.52, "Cl171": -0.35, "H172": 0.4, "sum over the atoms from the gas": 0.05}, "gap_eV": {"r²SCAN+rVV10": 6.02, "HSE06-D3(BJ)": 7.31}, "dipole_e_Å": 1.03, "other_bonds_since_the_reactants": "Al144–F153, Al144–F164, Al144–F167, Al144–F170 and Al144–Cl171 formed, and O114–Al144, O132–Al144, O133–Al144, Al144–F151 and Al144–F155 parted"}, {"state": "the saddle", "is": "a saddle", "energy_eV": 1.74, "lengths_Å": {"Al121–Cl171": 3.79, "Cl171–H172": 1.76, "O114–H172": 1.41, "Al121–O114": 1.86}, "angles_deg": {"H172–Cl171–Al121": 32, "O114–Al121–Cl171": 56}, "imaginary_wavenumber_per_cm": 1474, "bonded_neighbours_Å": {"O114": "Al121 1.86, Al124 1.93, Al94 1.97", "Al121": "F155 1.84, O114 1.86, O101 1.89, O135 1.91, O120 1.92, O131 2.00", "Cl171": "Al144 2.28", "H172": "none"}, "bader_charges_e": {"O114": -1.55, "Al121": 2.52, "Cl171": -0.6, "H172": 0.52, "sum over the atoms from the gas": -0.08}, "gap_eV": {"r²SCAN+rVV10": 5.4, "HSE06-D3(BJ)": 6.33}, "dipole_e_Å": 0.64, "other_bonds_since_the_reactants": "Al144–F153, Al144–F164, Al144–F167, Al144–F170 and Al144–Cl171 formed, and O114–Al144, O132–Al144, O133–Al144, Al144–F151 and Al144–F155 parted"}, {"state": "intermediate 1", "is": "a minimum", "energy_eV": 0.21, "lengths_Å": {"Al121–Cl171": 4.6, "Cl171–H172": 3.52, "O114–H172": 1.01, "Al121–O114": 1.9}, "other_bonds_since_the_reactants": "Al144–F164, Al144–F167, Al144–F170 and Al144–Cl171 formed, and O114–Al144, O132–Al144, O133–Al144, Al144–F151 and Al144–F155 parted"}, {"state": "the path's end", "is": "no minimum, but the point to which the atoms were dragged", "energy_eV": 2.98, "lengths_Å": {"Al121–Cl171": 2.81, "Cl171–H172": 2.58, "O114–H172": 1.01, "Al121–O114": 1.89}, "other_bonds_since_the_reactants": "Al144–F153, Al144–F164, Al144–F167 and Al144–Cl171 formed, and O101–Al121, O114–Al144, O132–Al144, O133–Al144, Al144–F151 and Al144–F155 parted"}]}, "structures": {"about": "Positions in Å of the reacting groups and the atoms that hold them, with the vacuum along +z. The minima and saddles are r²SCAN+rVV10's. The slab is periodic in its plane, so two bonded atoms may be printed a cell apart.", "the path's start": "Al94 8.80 6.24 12.59; O101 11.88 5.48 12.98; O114 9.41 5.78 14.19; O120 11.41 7.66 14.31; Al121 11.10 5.79 14.68; Al124 7.99 4.74 14.72; O131 13.03 6.07 15.39; O135 11.36 4.06 15.45; Al144 6.64 8.04 18.26; F155 10.87 6.53 16.40; Cl171 8.85 6.92 18.72; H172 9.43 6.71 17.58", "the saddle": "Al94 8.79 6.25 12.66; O101 11.86 5.47 13.00; O114 9.36 5.90 14.52; O120 11.42 7.66 14.30; Al121 11.20 5.80 14.73; Al124 7.91 4.64 14.75; O131 13.08 6.06 15.37; O135 11.37 4.05 15.47; Al144 6.87 7.86 18.13; F155 11.07 6.49 16.44; Cl171 8.78 6.79 17.48; H172 9.03 6.47 15.77"}, "notes_on_the_results": {"doubts": ["By the path's start Al144, F162 and F167 have already moved by over 1 Å, with Al144–F153, Al144–F164, Al144–F167 and Al144–F170 formed, and O114–Al144, O132–Al144, O133–Al144, Al144–F151 and Al144–F155 parted. No saddle was located for that, and one may lie higher."]}, "run_times": ["search for the step's paths with the learned potential PET-MAD and D3(BJ) (172 atoms): 10,453 s on 16 vCPUs (AMD EPYC).", "starts for a second search with the learned potential PET-MAD and D3(BJ) (172 atoms): 688 s on 8 vCPUs (AMD EPYC).", "searches for saddles and their ends with a learned potential, and not DFT (172 atoms): 243 s on one shared H100.", "r²SCAN+rVV10 relaxation in VASP, with the learned potential PET-MAD choosing the steps, 3 runs (170 to 172 atoms): 580 to 3,934 s each on 32 vCPUs (AMD EPYC, Intel Xeon).", "r²SCAN+rVV10 single point in VASP, after a rough start in RPBE, 7 runs (170 to 172 atoms): 299 to 538 s each on 32 vCPUs (AMD EPYC, Intel Xeon).", "r²SCAN+rVV10 relaxation of a molecule in VASP, with the learned potential PET-MAD choosing the steps (2 atoms): 57 s on 8 vCPUs (AMD EPYC).", "r²SCAN+rVV10 single point of a molecule in VASP, after a rough start in RPBE (2 atoms): 91 s on 8 vCPUs (AMD EPYC).", "r²SCAN+rVV10 search for saddles and their ends in VASP, with the learned potential PET-MAD choosing the steps (172 atoms): 18,420 s on 32 vCPUs (AMD EPYC).", "search for the lowest product with the learned potential PET-MAD and D3(BJ) (172 atoms): 718 s on 16 vCPUs (AMD EPYC).", "rev-vdW-DF2 single point of a molecule in VASP, after a rough start in RPBE (2 atoms): 48 s on 8 vCPUs (AMD EPYC).", "RPBE single point of a molecule in VASP, after a rough start in RPBE (2 atoms): 26 s on 8 vCPUs (AMD EPYC).", "HSE06-D3(BJ) single point of a molecule in VASP, after a rough start in RPBE (2 atoms): 37 s on 8 vCPUs (AMD EPYC).", "rev-vdW-DF2 single point in VASP, after a rough start in RPBE, 3 runs (170 to 172 atoms): 305 to 478 s each on 16 vCPUs (AMD EPYC, Intel Xeon).", "RPBE single point in VASP, after a rough start in RPBE, 3 runs (170 to 172 atoms): 271 to 357 s each on 16 vCPUs (AMD EPYC).", "HSE06-D3(BJ) single point in VASP, after a rough start in RPBE, 3 runs (170 to 172 atoms): 594 to 724 s each on 32 vCPUs (AMD EPYC, Intel Xeon).", "r²SCAN+rVV10 force constants by finite differences in VASP (2 atoms): 359 s on 8 vCPUs (AMD EPYC).", "r²SCAN+rVV10 force constants by finite differences in VASP, 3 runs (170 to 172 atoms): 9,181 to 12,119 s each on 32 vCPUs (AMD EPYC, Intel Xeon)."]}